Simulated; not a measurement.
{"formula": "Te", "space_group": "P6_3mc", "property": "orbital make-up of the electronic states", "method": {"name": "r²SCAN+rVV10, with Löwdin's projections of the states", "program": "our DFT code", "known_error": "In our tests on 61 crystals, our DFT code and VASP agreed within 0.05 eV on a centre and 1 point on a share nine times in ten, but another choice of orbitals often changes a share by 10 to 60% of itself, and typically moves a centre by 0.1 eV, or by 0.3 for an early metal's d and 0.7 for a metal's p."}, "notes": ["Our DFT code projects the states on free atoms' orbitals, made orthogonal by Löwdin's method, and our own script averages over energy, so counts and shares are approximate.", "A shell's centre is the mean energy of the middle 80% of its filled states, over all its element's atoms, and its marks are the means around their 10% and 90% points. Its count includes its share of the bonds, so a formally empty shell has one too.", "Energies are from the valence-band top, and states are counted down to −17 eV. A shell may have gaps between its marks, so its centre is a mean and needn't be a level. Weight in a distant band can pull a mark far out, and the centre too.", "The shares of the highest filled and the lowest empty state are means over any states that are degenerate with them. Those within 0.3 eV can differ, since a flatter band nearby can outweigh that state.", "The rest of the states lies in shells that aren't named, such as most elements' outer s, or in no orbital, as between the atoms.", "These states are calculated without spin–orbit coupling, which would split Te 5p, and could mix or swap the make-up of the band edges.", "The remaining notes are on the crystal's structure and ground state.", "The ground state's two gaps alone don't show whether spin–orbit coupling has inverted the bands."], "caution": "The crystal's structure or ground state is in some doubt; see the notes after the results.", "structure": {"cell": {"a": 4.197, "c": 13.209}, "sites": [["Te", "2a", 0, 0, 0], ["Te", "2b", "1/3", "2/3", 0.1393], ["Te", "2b", "1/3", "2/3", 0.7782]], "relaxed_in": "r²SCAN+rVV10", "starting_structure": "a calculated one from the Open Quantum Materials Database"}, "values": {"filled_shells": {"Te 5s": {"electrons_per_atom": 1.9, "centre_eV": -11.35, "lower_mark_eV": -13.6, "upper_mark_eV": -6.6}, "Te 5p": {"electrons_per_atom": 4.0, "centre_eV": -3.11, "lower_mark_eV": -6.7, "upper_mark_eV": -0.8}}, "shares_within_0.3_eV_of_the_valence_band_top_percent": {"Te 5p": 88, "Te 5s": 10, "the rest": 2}, "shares_within_0.3_eV_of_the_conduction_band_bottom_percent": {"Te 5p": 90, "Te 5s": 8, "the rest": 2}, "shares_of_the_highest_filled_state_percent": {"Te 5p": 79, "Te 5s": 14, "the rest": 7}, "shares_of_the_lowest_empty_state_percent": {"Te 5p": 80, "Te 5s": 17, "the rest": 3}}, "ground_state": {"method": "r²SCAN+rVV10", "program": "our DFT code", "energy_above_hull_meV_per_atom": 82, "magnetic_order": "none"}, "notes_on_the_results": {"notes": ["The remaining notes are on the crystal's structure and ground state.", "The crystal lies 82 meV per atom above another structure of this formula, a measured one (COD 9008580) in space group P3_221, whose strongest bonds, judged by their lengths, form chains.", "In r²SCAN+rVV10, a gap as narrow as this crystal's is often half the real one, or less."]}, "run_times": {"this_property": ["Our DFT code, r²SCAN+rVV10 single point with density of states (6 atoms, 192 k-points, 1,125-point k-mesh for the density of states): 10 s on 16 vCPUs (AMD EPYC)."]}}